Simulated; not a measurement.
{"formula": "Ag3RuF7", "space_group": "Cm", "property": "relaxed structure and formation energy", "method": {"name": "r²SCAN", "program": "dft", "known_error": "On oxides and halides in our tests, it missed measured formation enthalpies by 0.07 eV per atom and volumes by 1% on average. Its competing phases and elements may have used any of our builds. Put on one zero, their energies agreed within 0.13 meV per atom in nine of ten, but about one magnetic run in fifty ended in another state."}, "notes": ["The hull is built from a list of measured and predicted phases of these elements, in the same method. Most of those were relaxed by a learned potential and then loosely by DFT, which in a few left the potential's cell as it was.", "In our tests the cohesive energies of 22 transition metals missed by 0.4 eV per atom on average, and a compound carries its elements' errors in proportion.", "A label such as Ag1 counts that element's sites, in the structure's order.", "The formation energy is relative to fcc Ag, hcp Ru and F₂ molecules.", "Our list of phases has no other structure of this formula, so none was compared.", "r²SCAN puts Cu's and Ag's filled d levels too high, so such a compound's gap is typically 1 to 2 eV too narrow, and can close."], "values": {"formation_energy_eV_per_atom": -1.503, "energy_above_hull_meV_per_atom": 74, "cohesive_energy_eV_per_atom": 3.42, "band_gap_eV": 0.96, "gap_is_direct": true, "least_direct_gap_eV": 0.96, "density_g_per_cm3": 6.11, "volume_Å3_per_atom": 13.77, "magnetic_order": "none", "dimensions_of_bonding": 3, "is_polar": true, "nearest_neighbours_Å": {"Ru–F": 1.95, "Ag–F": 2.37}, "neighbours": {"Ag1": "7 F at 2.38 to 2.56 Å", "Ag2": "7 F at 2.37 to 2.71 Å", "Ru": "7 F at 1.95 to 2.04 Å", "F1, F2, F4 and F5": "1 Ru at 1.97 to 2.04 Å and 3 Ag at 2.37 to 2.56 Å", "F3": "1 Ru at 1.95 Å and 3 Ag (1 at 2.38 and 2 at 2.71 Å)"}, "shortest_distances_of_other_pairs_Å": {"Ag–Ag": 3.22, "Ag–Ru": 3.62}, "lowest_mixture_of_other_formulas": [{"formula": "Ag2RuF6", "space_group": "P4_2/mnm", "share_of_atoms": 0.614, "formation_energy_eV_per_atom": -1.669, "structure_is_from": "OQMD"}, {"formula": "Ag5F4", "space_group": "C2/m", "share_of_atoms": 0.204, "formation_energy_eV_per_atom": -1.064, "structure_is_from": "our own calculations"}, {"formula": "AgRuF6", "space_group": "R-3", "share_of_atoms": 0.182, "formation_energy_eV_per_atom": -1.849, "structure_is_from": "Alexandria"}], "energy_above_that_mixture_meV_per_atom": 74}, "structure": {"cell": {"a": 7.731, "b": 7.372, "c": 6.245, "beta": 121.63}, "sites": [["Ag", "2a", 0, 0, 0], ["Ag", "4b", 0.002, 0.2347, 0.4359], ["Ru", "2a", 0.4604, 0, 0.923], ["F", "2a", 0.1583, 0, 0.7362], ["F", "2a", 0.3723, 0, 0.1783], ["F", "2a", 0.6384, 0, 0.7887], ["F", "4b", 0.1398, 0.3135, 0.1646], ["F", "4b", 0.3644, 0.2241, 0.7075]], "relaxed_in": "r²SCAN", "before_relaxation": {"source": "a calculated one from the Alexandria database", "space_group": "Cm", "cell": {"a": 8.018, "b": 7.615, "c": 6.555, "beta": 124.38}, "sites": [["Ag", "2a", 0, 0, 0], ["Ag", "4b", 0.0041, 0.2574, 0.4855], ["Ru", "2a", 0.4624, 0, 0.9639], ["F", "2a", 0.1561, 0, 0.747], ["F", "2a", 0.3622, 0, 0.195], ["F", "2a", 0.6482, 0, 0.853], ["F", "4b", 0.1338, 0.3144, 0.2121], ["F", "4b", 0.3707, 0.2213, 0.748]]}}, "notes_on_the_results": {"notes": ["DFT reaches this structure both by itself and after a learned potential has taken the relaxation's first steps. No distortion of lower symmetry was looked for, except any that an order of spins or orbitals brings, so the crystal may be unstable against one.", "Through its 7 F, each Ag shares edges with 6 Ag and 3 Ru, and corners with 2 Ag and 1 Ru. Through its 7 F, Ru shares edges with 9 Ag, and corners with 3 Ag.", "No lower state came from starting with parallel or opposed spins.", "The band gap is direct, at the zone-boundary point k = (1, 0, −0.5). Here k is in the reciprocal axes of the conventional cell."]}, "run_times": {"relaxation_and_ground_state": ["The learned potential PET-MAD, first guess at the structure, which DFT may not use (11 atoms): 15 s on 4 vCPUs (AMD EPYC).", "r²SCAN single point, 5 runs (11 atoms): from 7 s (60 k-points, light settings) to 47 s (60 k-points, spin-polarised) on 4 vCPUs (AMD EPYC), summing to 2.2 min.", "r²SCAN relaxation, 3 runs (11 atoms): from 12 s (60 k-points, 2 steps) to 29 s (75 k-points, 7 steps) on 4 vCPUs (AMD EPYC), summing to 58 s.", "r²SCAN single point with band energies (11 atoms, 144 k-points, bands at 228 k-points): 16 s on 16 vCPUs (AMD EPYC).", "r²SCAN single point with band energies (11 atoms, 144 k-points, bands at 5 k-points): 18 s on 4 vCPUs (AMD EPYC).", "Together these used 19 vCPU-minutes."]}}